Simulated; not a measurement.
{"formula": "MgPdF6", "space_group": "R-3", "property": "large polarons", "method": {"name": "r²SCAN, by Fröhlich's model and Feynman's solution of it, from the band masses, the Born charges and the vibrations at Γ", "program": "dft", "known_error": "In our tests on six simple semiconductors and halides, the electrons' coupling lay within 20% of the value that follows from measurements in five (listed by Devreese, arXiv:cond-mat/0004497) and was half of it in CuCl (whose measured phonon we took from memory), and holes, edges of d or f bands and compounds of Pb, Bi or Po weren't tested."}, "notes": ["Masses are in electron masses, at the polar phonons' energy from each band edge, and α is the Fröhlich coupling. The model leaves out short-range forces, which can trap a carrier whatever its α.", "Here k is in the reciprocal vectors of the cell that is given.", "The remaining notes are on the crystal's structure and ground state.", "In our tests on compounds of Rh, Ir, Pd, Pt or Au with oxygen or a halogen, the gap in r²SCAN was typically 30 to 50% narrower than HSE06's, which may itself be too wide."], "caution": "Some of these results are doubtful; see the notes after them.", "values": {"electron_frohlich_coupling": 6.17, "electron_polaron_binding_meV": null, "electron_polaron_mass_m_e": null, "hole_frohlich_coupling": 4.88, "hole_polaron_binding_meV": 331, "hole_polaron_mass_m_e": null, "mean_longitudinal_polar_phonon_meV": 63}, "structure": {"cell": {"a": 4.953, "c": 13.546}, "sites": [["Mg", "3a", 0, 0, 0], ["Pd", "3b", 0, 0, 0.5], ["F", "18f", 0.009, 0.3634, 0.2488]], "relaxed_in": "r²SCAN", "starting_structure": "a measured one from the Crystallography Open Database"}, "ground_state": {"method": "r²SCAN", "program": "dft", "energy_above_hull_meV_per_atom": 0, "magnetic_order": "none"}, "notes_on_the_results": {"notes": ["ε∞ is 2.80 and ε₀ is 5.02, and 1/ε∞ − 1/ε₀, as a mean over directions, is 0.157. The longitudinal polar modes that screen most lie between 35 and 84 meV.", "Electrons, at the zone-boundary point k = (0, 0.5, 1): the conductivity mass is 6.0, and α uses ⟨√m⟩² = 7.0. Summed over the polar modes, α is 6.17, and with a mean phonon of 63 meV the length √(ħ/2mω) is 2.9 Å. The polaron is bound by 438 meV, and its mass is 110. With the band's anisotropy, the coupling is taken to add to the polaron's mass as α = 7.34 would in a round band. By direction and band, the masses run from about 3.0 to 15 or more, so one mass stands for them only roughly. The polaron's binding and mass count as no value, since so strongly coupled a carrier may well trap itself and hop, which a large polaron's model doesn't describe.", "Holes, at the zone-boundary point k = (0, 0.5, 1): the conductivity mass is 3.9, and α uses ⟨√m⟩² = 4.3. Summed over the polar modes, α is 4.88, and with a mean phonon of 63 meV the length √(ħ/2mω) is 3.7 Å. The polaron is bound by 331 meV, and its mass is 20. With the band's anisotropy, the coupling is taken to add to the polaron's mass as α = 5.53 would in a round band. By direction and band, the masses run from about 2.4 to 11 or more, so one mass stands for them only roughly. The polaron's mass counts as no value, since at so strong a coupling it rises steeply with any error in α, and the carrier may trap itself."]}, "run_times": {"this_property": ["r²SCAN DFPT Γ-point phonons, permittivity and Born charges with their ground state (8 atoms, 196 k-points, 196-point k-mesh for the density and further k-points of its own for the field's response): 15 s on 16 vCPUs (AMD EPYC).", "r²SCAN single point with band energies (8 atoms, 100 k-points, bands at 189 k-points): 10 s on 4 vCPUs (AMD EPYC).", "Together these used 4.7 vCPU-minutes."]}}